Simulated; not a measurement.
{"formula": "BiAuO2", "space_group": "R-3m", "property": "spin–orbit splittings at the band edges", "method": {"name": "r²SCAN with spin–orbit coupling", "program": "dft", "known_error": "In our tests on 11 semiconductors with no atom heavier than tellurium, r²SCAN's split-off energies were typically 5% under the measured ones (in Carrier and Wei, arXiv:cond-mat/0403409), while its gaps are usually too narrow, and its spin splittings have had only one test against measurement (Sakano et al., arXiv:1205.3005)."}, "notes": ["The bands, and so the gap, were made self-consistent with spin–orbit coupling, with no atom moved.", "The crystal has an inversion, which with time reversal keeps every level twofold, so no band's spins are split.", "Coordinates of k are in the reciprocal axes of the conventional cell.", "The remaining notes are on the crystal's structure and ground state.", "With spin–orbit coupling a gap in r²SCAN is usually too narrow, so it needn't be nearer the real one than the gap without."], "caution": "The crystal's structure or ground state is in some doubt; see the notes after the results.", "values": {"r²SCAN_gap_without_the_coupling_eV": 0.83, "r²SCAN_gap_with_the_coupling_eV": 0.38, "valence_top_at": "zone-boundary point k = (0, 0.5, 1)", "conduction_bottom_at": "Γ", "valence_spin_splitting_meV": 0, "valence_spin_splitting_coefficient_α_eV_Å": 0, "conduction_spin_splitting_meV": 0, "conduction_spin_splitting_coefficient_α_eV_Å": 0}, "structure": {"cell": {"a": 3.734, "c": 18.3}, "sites": [["Bi", "3a", 0, 0, 0], ["Au", "3b", 0, 0, 0.5], ["O", "6c", 0, 0, 0.3901]], "relaxed_in": "r²SCAN", "starting_structure": "a calculated one from the Alexandria database"}, "ground_state": {"method": "r²SCAN", "program": "dft", "energy_above_hull_meV_per_atom": 140, "magnetic_order": "none"}, "notes_on_the_results": {"notes": ["Without the coupling, the valence edge at the zone-boundary point k = (0, 0.5, 1) has three levels within 898 meV. With it, the second pair of levels there lies 653 meV lower than the first, and the third 1.15 eV lower. The closest fit to one threefold level has a split-off energy of 588 meV. That doesn't count as a value, since levels so far apart may be unrelated, and fit by chance.", "Without the coupling, the conduction edge isn't a threefold level that lies clear of the other bands, so it gets no split-off energy.", "The remaining notes are on the crystal's structure and ground state.", "Another structure of this formula, one from the Materials Project in space group P2_1/m, lies 91 meV per atom below the crystal.", "In our tests on compounds of Rh, Ir, Pd, Pt or Au with oxygen or a halogen, so narrow a gap in r²SCAN was typically 45 to 65% narrower than HSE06's, which may itself be too wide."]}, "run_times": {"this_property": ["r²SCAN+SOC single point with band energies (4 atoms, 196 k-points, with a search for the band edges over many further k-points): 9 s on 4 vCPUs (Intel Xeon)."]}}